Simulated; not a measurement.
{"formula": "Se", "space_group": "P3_221", "property": "relaxed structure and ground state", "method": {"name": "RPBE", "program": "dft", "in_general": "The crystal is relaxed with density functional theory in a plane-wave PAW code, using RPBE, a GGA functional, with spin. DFT starts from a learned potential's guess (PET-MAD or PET-OMat) where that lies near the starting structure, and from the starting structure too where the guess goes far. A few collinear magnetic orders are tried wherever a moment survives, and the relaxation keeps the starting symmetry unless such an order lowers it. All this is at 0 K, for perfectly ordered crystals, without zero-point energy, spin–orbit coupling, a Hubbard U or long-range dispersion forces."}, "caution": "Some of these results are doubtful; see the notes after them.", "values": {"volume_Å3_per_atom": 54.27, "density_g_per_cm3": 2.42, "formation_energy_eV_per_atom": 0.0, "band_gap_eV": 1.85, "least_direct_gap_eV": 1.96, "magnetic_order": "none"}, "structure": {"cell": {"a": 6.129, "c": 5.004}, "sites": [["Se", "3a", 0.1595, 0, "2/3"]], "relaxed_in": "RPBE", "starting_structure": "a measured one from the Crystallography Open Database", "before_relaxation": {"space_group": "P3_221", "cell": {"a": 4.355, "c": 4.949}, "sites": [["Se", "3a", 0.217, 0, "2/3"]]}}, "measured": ["Measured at an unlisted temperature: a = 4.355 Å and c = 4.949 Å (Wyckoff, Crystal Structures, volume 1, 1963; COD 9008579). The relaxed volume is 100.3% larger. In the measured cell, the relaxed fractional coordinates put every atom within 0.25 Å of its measured place."], "notes_on_the_results": {"notes": ["Relaxed Se: space group P3_221, 3 atoms in the primitive cell, 54.27 Å³ per atom, 2.42 g/cm³", "Neighbours: Se has 2 Se at 2.38 Å (104° apart).", "The strongest bonds, judged by their lengths, form chains, and the shortest contact between those is Se–Se at 5.02 Å.", "DFT ends in this structure from a learned potential's guess, which lay near the starting structure.", "Formation energy: 0.000 eV per atom, from trigonal Se (space group P3_121).", "Magnetism: no moments survive from a start with parallel spins.", "Band gap (RPBE): 1.85 eV, indirect, from a point near k = (0.33, 0.33, 0.33) to H. At their nearest, the two edges' k-points lie 0.21 Å⁻¹ apart. The least direct gap is 1.96 eV, at L. Here k is in the reciprocal axes of the conventional cell."], "on_the_method": {"caveats": ["Its layers, chains or molecules are all but unbound in this functional, so its volume probably depends on where the relaxation stopped."]}}, "run_times": {"this_calculation": ["RPBE single point (3 atoms, 5×5×5 k-mesh, spin-polarised): 5 s on 4 vCPUs (Intel Xeon).", "RPBE relaxation, 3 runs (3 atoms): from 4 s (80 k-points, 2 steps) to 36 s (5×5×5 k-mesh, 15 steps) on 4 vCPUs (Intel Xeon), summing to 55 s.", "RPBE single point with band energies, 2 runs (3 atoms, 80 k-points): 4 s (bands at 20 k-points) and 6 s (bands at 53 k-points) on 4 vCPUs (Intel Xeon).", "Together these used 4.7 vCPU-minutes."]}}